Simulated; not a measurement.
{"what": "The passage of one Ti atom through monolayer 1T-PtSe₂ with no defect.", "series": ["Metals through monolayer 1T-PtSe₂ with no defect (the metal changes)", "Ti through openings in monolayer 1T-PtSe₂ (the opening changes)", "Ti through sheets with no defect (the sheet changes)"], "method": "Plane-wave PAW DFT in our DFT code, with a smooth cutoff about 570 eV, Gaussian smearing of 0.01 eV, a dipole correction and a search for lower electronic states at each minimum and top. Structures, and every value that names no other method, are from r²SCAN+rVV10 on Γ alone, at its own lattice constant. The values of HSE06+rVV10, rev-vdW-DF2, RPBE are single points at those structures, and not their own minima or saddles. HSE06's rVV10 has our DFT code's own fitted damping. RPBE has no dispersion. Each value under energies includes the change that r²SCAN+rVV10 gave on a Γ-centred 3×3 k-mesh. The periodic cell is neutral, with one guest, and the sheet free-standing, with no substrate, metal film or field. Energies are static, with no zero-point or thermal terms, and with collinear spin and no spin–orbit coupling.", "search": "The learned potential PET-MAD-S 1.6 proposed the structures: it dropped the atom on up to ten spots of each face (or of one, where they're alike) and put it at 16 random places in the sheet, all within 2.4 Å of the cell's middle, and relaxed 6 ways through, of which 2 had their minima relaxed in DFT. The minima and tops given here were then relaxed in r²SCAN+rVV10, with every atom free and the cell fixed, the tops by a climbing elastic band. The atom was also dropped on any of the usual sites that those lacked, and straight over the potential's best landing, in r²SCAN+rVV10 itself. The path is the lowest over all those hops, which may be joined through copies by symmetry. Hops that looked far lower than the highest weren't climbed. No search was made for a path on which one of the sheet's atoms goes on in the guest's place, so a lower route may exist. Bands were split at their relaxed dips, which then count as stops. The landings and the path were chosen on the coarser k-mesh. In choosing the deepest minimum, one more within 0.15 eV of the lowest was also compared on the finer one.", "lab_check": "The barriers are unchecked, as we found no measured one for a metal's passage through a known opening. Against related measurements, mostly on supported sheets or bulk crystals, r²SCAN+rVV10 missed two of our marks. Taking a top under the free atom's energy plus 0.3 eV as passable, it gave 4 of 5 reported outcomes (3 of them inferred with DFT's help), but not the only one that was blocked, Au at bilayer silica. For K on graphene it gave a binding 46% (0.46 eV) stronger, and a height just over 7% lower, than those on graphite, against marks of 25% and 7%. It met our marks on 6 bond lengths in graphene's holes (1.2% off on average; 4 are EXAFS fits of N-doped carbon powders) and on adatoms' sites and magnetism (5 of 6 right, but not Co's site).", "known_errors": "The search can miss a lower path or minimum. A second one, with other random starts and twice the effort, moved 5 of 58 random cases' barriers by over 0.1 eV: one down by 0.4 eV (53%), and four up by 8 to 14%. Another learned potential led DFT to a barrier over 0.1 eV lower in 2 of 27 (by 4 to 5%), and to such a deeper minimum in 1 of 28 (by 7% of its binding). Cells about twice as large moved 10 barriers by 0.05 eV on average (1.5% of their mean, but 45% of the smallest), and their binding energies by up to 7%, though the cases that depend most on the k-mesh weren't among them. In 4 cases VASP, on the same structures, differed by up to 0.02 eV in the barrier (at most 8%) and up to 0.13 eV in the binding energy (29% of that one).", "definitions": "A minimum counts if the guest has pulled none of the sheet's atoms from its place, or else only where no other was found. A landing is the lowest such one that an atom dropped from that side relaxed into, which can lie within the sheet, or at which the proposed paths stopped at over 1.8 Å from the middle on that side, if the way from there has the same top. A barrier is the path's top over that landing, so it leaves out the energy to get away again afterwards. The binding energy is the free atom's and the empty sheet's, less that of the deepest minimum that counts, which needn't lie on the path. A height is over the sheet's middle plane, as that lies about the atom. The solid metal is hcp Ti. Where the atom slides on from such a landing, over humps of under 0.1 eV, to a minimum that still lies over 0.2 Å on its side, that is the landing instead.", "empty_sheet": {"cell": "Pt16Se32", "unstrained_lattice_constant_A": 3.684, "faces_are_alike": true, "widest_straight_channel_radius_to_the_nuclei_A": 1.22, "cell_moment_muB": {"r²SCAN+rVV10": 0.0, "HSE06+rVV10": 0.0, "rev-vdW-DF2": 0.0, "RPBE": 0.0}, "highest_filled_and_lowest_empty_level_from_the_upper_vacuum_eV": {"r²SCAN+rVV10": [-5.87, -4.3], "HSE06+rVV10": [-6.06, -4.14]}}, "free_atom_moment_muB": {"r²SCAN+rVV10": 4.0, "HSE06+rVV10": 2.0, "rev-vdW-DF2": 3.47, "RPBE": 3.67}, "outcome": "From above the atom can stop at a height of 1.1 Å, but a way that never rises more than 0.1 eV above that leads on to a minimum that is 1.33 eV lower, in r²SCAN+rVV10 on the coarser k-mesh. So that minimum is taken as the landing. In its deepest minimum the guest has taken the site of one Pt, which it has pushed 1.9 Å away. That minimum still counts, as that atom keeps at least half of its bonds.", "energies": {"barrier_from_above_eV": {"r²SCAN+rVV10": 1.57, "HSE06+rVV10": 1.55, "rev-vdW-DF2": 1.49, "RPBE": 1.68}, "binding_energy_eV": {"r²SCAN+rVV10": 5.61, "HSE06+rVV10": 5.17, "rev-vdW-DF2": 6.04, "RPBE": 5.44}, "top_over_the_free_atom_eV": {"r²SCAN+rVV10": -4.04, "HSE06+rVV10": -3.62, "rev-vdW-DF2": -4.55, "RPBE": -3.76}, "deepest_minimum_over_the_solid_metal_eV": {"r²SCAN+rVV10": -0.73}, "top_over_the_solid_metal_eV": {"r²SCAN+rVV10": 0.84}}, "rates": {"about": "log₁₀ of the passages a second of an atom at the upper landing, by Arrhenius's law with an assumed, and not calculated, attempt frequency of 10¹³ per second. It leaves out getting away on the far side, and the atom's leaving by easier ways.", "at_100_C": {"r²SCAN+rVV10": -8.2, "HSE06+rVV10": -7.9, "rev-vdW-DF2": -7.1, "RPBE": -9.7, "spread_in_decades": 2.6}, "at_400_C": {"r²SCAN+rVV10": 1.2, "HSE06+rVV10": 1.4, "rev-vdW-DF2": 1.8, "RPBE": 0.4, "spread_in_decades": 1.4}}, "landing_from_above": {"height_A": 0.38, "nearest_neighbours_A": {"Pt": [2.4], "Se": [2.44, 2.44, 2.5, 2.64]}, "guest_hirshfeld_moment_muB": 0.0, "guest_bader_charge_e": 1.71, "sheet_bonds_opened": ["Pt–Se from 2.51 to 4.26 Å", "Pt–Se from 2.51 to 3.42 Å", "Pt–Se from 2.51 to 4.26 Å"], "largest_move_of_a_sheet_atom_A": 1.86, "cell_moment_muB": {"r²SCAN+rVV10": 0.0, "HSE06+rVV10": 0.0, "rev-vdW-DF2": 0.0, "RPBE": 0.0}, "highest_filled_and_lowest_empty_level_from_the_upper_vacuum_eV": {"r²SCAN+rVV10": [-5.41, -4.67], "HSE06+rVV10": [-5.67, -4.5]}}, "landing_from_below": {"height_A": -0.37, "nearest_neighbours_A": {"Pt": [2.4], "Se": [2.44, 2.44, 2.5, 2.64]}, "guest_hirshfeld_moment_muB": 0.0, "guest_bader_charge_e": 1.71, "sheet_bonds_opened": ["Pt–Se from 2.51 to 4.26 Å", "Pt–Se from 2.51 to 4.26 Å", "Pt–Se from 2.51 to 3.42 Å"], "largest_move_of_a_sheet_atom_A": 1.87, "cell_moment_muB": {"r²SCAN+rVV10": 0.0, "HSE06+rVV10": 0.0, "rev-vdW-DF2": 0.0, "RPBE": 0.0}, "highest_filled_and_lowest_empty_level_from_the_upper_vacuum_eV": {"r²SCAN+rVV10": [-5.37, -4.62], "HSE06+rVV10": [-5.64, -4.46]}}, "top_of_the_path": {"height_A": 0.0, "nearest_neighbours_A": {"Pt": [2.29, 2.78], "Se": [2.39, 2.39, 2.65, 2.65]}, "guest_hirshfeld_moment_muB": 0.0, "guest_bader_charge_e": 1.62, "sheet_bonds_opened": ["Pt–Se from 2.51 to 4.07 Å", "Pt–Se from 2.51 to 4.07 Å"], "sheet_bonds_made": ["Pt–Pt from 3.68 to 2.65 Å"], "largest_move_of_a_sheet_atom_A": 1.22, "cell_moment_muB": {"r²SCAN+rVV10": 0.0, "HSE06+rVV10": 0.0, "rev-vdW-DF2": 0.0, "RPBE": 0.0}, "highest_filled_and_lowest_empty_level_from_the_upper_vacuum_eV": {"r²SCAN+rVV10": [-5.15, -4.66], "HSE06+rVV10": [-5.36, -4.51]}, "energy_of_bending_the_sheet_alone_eV": 4.84}, "path": {"about": "From above to below, in r²SCAN+rVV10, without the finer mesh. Energies count from the landing from above, and the images' include the smearing's entropy.", "steps": [{"minimum_eV": 0.0, "height_A": 0.38, "nearest_neighbours_A": {"Pt": [2.4], "Se": [2.44, 2.44, 2.5, 2.64]}}, {"hop": "climbed", "images_height_A": [0.38, 0.22, 0.31, 0.22, 0.0, -0.24, -0.32, -0.23, -0.37], "images_eV": [0.0, 0.25, 0.63, 0.92, 1.35, 0.9, 0.62, 0.24, 0.0], "images_cell_moment_muB": [0, 0, 0, 0, 0, 0, 0, 0, 0]}, {"minimum_eV": 0.0, "height_A": -0.37, "nearest_neighbours_A": {"Pt": [2.4], "Se": [2.44, 2.44, 2.5, 2.64]}}], "higher_paths_tops_eV": [2.04]}, "structures": {"about": "Cartesian positions in Å, from r²SCAN+rVV10, of the guest and of 24 of the sheet's atoms about its way.", "cell": [[14.737, 0.0, 0.0], [-7.368, 12.763, 0.0], [0.0, 0.0, 17.0]], "empty": ["Pt -0.92 1.60 0.00", "Se 0.92 0.53 1.33", "Se -0.92 -0.53 -1.33", "Pt -2.76 4.79 0.00", "Se -0.92 3.72 1.33", "Se -2.76 2.66 -1.33", "Pt 0.92 -1.60 0.00", "Se 2.76 -2.66 1.33", "Se 0.92 -3.72 -1.33", "Pt 2.76 1.60 0.00", "Se 4.61 0.53 1.33", "Se 2.76 -0.53 -1.32", "Pt 0.92 4.79 0.00", "Se 2.76 3.72 1.33", "Se 0.92 2.66 -1.33", "Se -4.61 -2.66 1.32", "Pt -4.61 1.60 0.00", "Se -2.76 0.53 1.33", "Se -4.61 -0.53 -1.33", "Se -4.61 3.72 1.33", "Pt -0.92 -4.79 0.00", "Pt -2.76 -1.60 0.00", "Se -0.92 -2.66 1.33", "Se -2.76 -3.72 -1.33"], "landing_from_above": ["Ti -0.92 1.14 0.40", "Pt -0.92 2.12 -1.79", "Se 1.12 0.50 1.58", "Se -0.92 -0.62 -1.37", "Pt -2.79 4.74 -0.04", "Se -0.92 3.64 1.27", "Se -3.19 2.82 -1.63", "Pt 0.92 -1.59 0.11", "Se 2.79 -2.68 1.42", "Se 0.92 -3.67 -1.23", "Pt 2.81 1.58 0.02", "Se 4.61 0.50 1.41", "Se 2.77 -0.56 -1.26", "Pt 0.95 4.74 -0.04", "Se 2.77 3.72 1.33", "Se 1.35 2.82 -1.62", "Se -4.63 -2.68 1.42", "Pt -4.65 1.58 0.02", "Se -2.96 0.50 1.58", "Se -4.61 -0.56 -1.26", "Se -4.61 3.72 1.33", "Pt -0.92 -4.78 0.06", "Pt -2.77 -1.59 0.11", "Se -0.92 -2.66 1.43", "Se -2.76 -3.67 -1.23"], "landing_from_below": ["Ti -1.31 1.37 -0.39", "Pt -0.46 1.86 1.79", "Se 1.27 0.24 1.63", "Se -0.85 -0.71 -1.58", "Pt -2.80 4.82 -0.02", "Se -1.00 4.18 1.62", "Se -2.89 2.81 -1.58", "Pt 0.93 -1.64 -0.02", "Se 2.75 -2.69 1.28", "Se 0.90 -3.74 -1.41", "Pt 2.74 1.55 0.04", "Se 4.64 0.53 1.30", "Se 2.76 -0.54 -1.33", "Pt 0.87 4.79 0.04", "Se 2.71 3.69 1.34", "Se 0.85 2.62 -1.27", "Se -4.56 -2.63 1.23", "Pt -4.60 1.60 -0.11", "Se -2.84 0.49 1.37", "Se -4.61 -0.53 -1.43", "Se -4.63 3.71 1.26", "Pt -0.94 -4.80 -0.07", "Pt -2.75 -1.59 -0.11", "Se -0.95 -2.68 1.26", "Se -2.77 -3.75 -1.42"], "top_of_the_path": ["Ti -1.46 0.67 0.00", "Pt -0.31 2.65 0.00", "Se 0.89 0.49 1.23", "Se -1.11 -0.95 -1.72", "Pt -2.78 4.80 0.12", "Se -0.94 4.13 1.71", "Se -2.78 2.61 -1.23", "Pt 0.85 -1.63 -0.14", "Se 2.65 -2.61 1.25", "Se 0.90 -3.81 -1.43", "Pt 2.79 1.59 -0.12", "Se 4.55 0.53 1.31", "Se 2.73 -0.55 -1.42", "Pt 1.01 4.95 0.00", "Se 2.81 3.71 1.25", "Se 1.29 2.85 -1.71", "Se -4.67 -2.74 1.38", "Pt -4.60 1.52 0.14", "Se -3.03 0.16 1.72", "Se -4.67 -0.57 -1.26", "Se -4.61 3.69 1.42", "Pt -0.92 -4.85 -0.06", "Pt -2.85 -1.74 0.00", "Se -0.93 -2.73 1.26", "Se -2.80 -3.81 -1.38"]}, "run_times": ["relaxation with r²SCAN+rVV10 in our DFT code (3 atoms): 9 s on 8 vCPUs (AMD EPYC).", "starting structures, relaxed by the learned potential PET-MAD-S 1.6 (48 atoms): 30 s on 4 vCPUs (AMD EPYC).", "r²SCAN+rVV10 relaxations in our DFT code, with searches for lower electronic states, 10 runs (48 to 49 atoms): 60 to 1,323 s each on 16 vCPUs (AMD EPYC, Intel Xeon).", "a search for resting places and paths, by the learned potential PET-MAD-S 1.6 (49 atoms): 789 s on 8 vCPUs (AMD EPYC).", "r²SCAN+rVV10 climbing elastic band in our DFT code, with a search for lower electronic states at its top, 3 runs (49 atoms): 464 to 839 s each on 16 vCPUs (AMD EPYC).", "single points in our DFT code, with searches for lower electronic states, by r²SCAN+rVV10, rev-vdW-DF2, RPBE, 6 runs (1 to 49 atoms): 315 to 891 s each on 16 vCPUs (AMD EPYC).", "HSE06+rVV10 single point in our DFT code, started from r²SCAN+rVV10's, with searches for lower electronic states, 2 runs (1 to 49 atoms): 21 to 34 s each on one H200.", "HSE06+rVV10 single point in our DFT code, started from r²SCAN+rVV10's, with searches for lower electronic states, 3 runs (48 to 49 atoms): 31 to 53 s each on one H100.", "single points in our DFT code, with searches for lower electronic states, by r²SCAN+rVV10 (48 atoms): 236 s on 16 vCPUs (AMD EPYC).", "r²SCAN+rVV10 single points of the free atom in our DFT code, from 2 starts of its spin, with searches for lower electronic states (1 atoms): 139 s on 8 vCPUs (AMD EPYC).", "rev-vdW-DF2 single points of the free atom in our DFT code, from 2 starts of its spin, with searches for lower electronic states (1 atoms): 98 s on 8 vCPUs (AMD EPYC).", "RPBE single points of the free atom in our DFT code, from 2 starts of its spin, with searches for lower electronic states (1 atoms): 67 s on 8 vCPUs (AMD EPYC).", "HSE06+rVV10 single points of the free atom in our DFT code, from 2 starts of its spin, with searches for lower electronic states (1 atoms): 288 s on 8 vCPUs (AMD EPYC).", "r²SCAN+rVV10 relaxation of the solid metal in our DFT code (2 atoms): 13 s on 8 vCPUs (AMD EPYC)."]}